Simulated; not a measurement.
{"formula": "LiNd3SiS7", "space_group": "P6_3", "property": "relaxed structure and formation energy", "method": {"name": "r²SCAN", "program": "our DFT code", "known_error": "On compounds of trivalent lanthanides with 4f in the core in our tests, it missed measured volumes by 1.5% and five formation enthalpies by 0.1 eV per atom on average. Its competing phases and elements may have used any of our builds. Put on one zero, their energies agreed within 0.13 meV per atom in nine of ten, but about one magnetic run in fifty ended in another state."}, "notes": ["A learned potential took the relaxation's first steps, and DFT finished it. No distortion of lower symmetry was looked for, except any that an order of spins or orbitals brings, so the crystal may be unstable against one.", "The hull is built from a list of measured and predicted phases of these elements, in the same method. Most of those were relaxed by a learned potential and then loosely by DFT, which in a few left the potential's cell as it was.", "A label such as S1 counts that element's sites, in the structure's order.", "The formation energy is relative to bcc Li, double hcp Nd, diamond Si and orthorhombic S₈.", "Our list of phases has no other structure of this formula, so none was compared.", "Nd is calculated as trivalent, with its 4f electrons held in the core, so their moment and levels are left out. Its PAW file is pslibrary's, regenerated with an added f projector that was set by agreement with VASP.", "Holding 4f in the core leaves false steps in formation energy from one lanthanide to the next. The energy above the hull mostly cancels these steps. A frozen 4f shell overstates the lanthanides' contraction. In our r²SCAN tests against measured cells, insulators' volumes were typically 2% too large with Pr or Nd and 1 to 2% too small with Dy to Tm, against 0.5% too large with Y, La or Lu.", "The gap in r²SCAN is usually too narrow, but the 4f levels that are left out, above all Pr's and Tb's, can really lie inside a wide gap, and make the real one narrower still."], "structure": {"cell": {"a": 10.203, "c": 5.733}, "sites": [["Li", "2a", 0, 0, 0], ["Nd", "6c", 0.1244, 0.3577, 0.2597], ["Si", "2b", "1/3", "2/3", 0.8461], ["S", "2b", "1/3", "2/3", 0.4807], ["S", "6c", 0.0846, 0.2447, 0.742], ["S", "6c", 0.1133, 0.5897, 0.9885]], "relaxed_in": "r²SCAN", "before_relaxation": {"source": "a guess, made by putting other elements into another crystal's structure, and relaxing or resizing it with learned potentials", "space_group": "P6_3", "cell": {"a": 10.238, "c": 5.708}, "sites": [["Li", "2a", 0, 0, 0], ["Nd", "6c", 0.1228, 0.3571, 0.2573], ["Si", "2b", "1/3", "2/3", 0.8449], ["S", "2b", "1/3", "2/3", 0.4762], ["S", "6c", 0.0836, 0.2451, 0.742], ["S", "6c", 0.1134, 0.5911, 0.9889]]}}, "values": {"formation_energy_eV_per_atom": -1.943, "energy_above_hull_meV_per_atom": 0, "band_gap_eV": 2.22, "gap_is_direct": false, "least_direct_gap_eV": 2.33, "density_g_per_cm3": 4.45, "volume_Å3_per_atom": 21.53, "magnetic_order_without_4f_moments": "none", "dimensions_of_bonding": 3, "is_polar": true, "nearest_neighbours_Å": {"Si–S": 2.09, "Li–S": 2.6, "Nd–S": 2.84}, "neighbours": {"Li": "6 S (3 at 2.60 and 3 at 2.65 Å) [LiS₆ octahedron, angles 87 to 94°]", "Nd": "8 S at 2.84 to 3.14 Å", "Si": "4 S (1 at 2.09 and 3 at 2.14 Å) [SiS₄ tetrahedron, angles 106 to 112°]", "S1": "1 Si at 2.09 Å and 3 Nd at 3.06 Å", "S2": "2 Li at 2.60 and 2.65 Å and 4 Nd at 2.84 to 3.14 Å", "S3": "1 Si at 2.14 Å and 3 Nd (1 at 2.88, 1 at 2.98 and 1 at 3.03 Å)"}, "shortest_distances_of_other_pairs_Å": {"Li–Li": 2.87, "Li–Nd": 3.49, "Nd–Si": 3.66}, "lowest_mixture_of_other_formulas": [{"formula": "Nd2S3", "space_group": "Pnma", "share_of_atoms": 0.417, "formation_energy_eV_per_atom": -2.39, "structure_is_from": "the Materials Project"}, {"formula": "Nd4Si3S12", "space_group": "P2_1/c", "share_of_atoms": 0.396, "formation_energy_eV_per_atom": -1.666, "structure_is_by_analogy": true}, {"formula": "Li4SiS4", "space_group": "P-42_1c", "share_of_atoms": 0.188, "formation_energy_eV_per_atom": -1.344, "structure_is_by_analogy": true}], "energy_above_that_mixture_meV_per_atom": -35}, "notes_on_the_results": {"notes": ["Through its 6 S, Li shares faces with 2 Li and 6 Nd, and corners with 6 Nd. Through its 8 S, Nd shares faces with 2 Li and 2 Nd, edges with 4 Nd and 1 Si, and corners with 2 Li, 6 Nd and 2 Si. Through its 4 S, Si shares edges with 3 Nd, and corners with 6 Nd.", "The relaxed crystal is itself among the listed phases, one built by analogy with a form of Nd₃CuSiS₇.", "No moments survive from a start with parallel spins.", "The band gap is indirect, from Γ to K. The least direct gap lies at K."]}, "run_times": {"relaxation_and_ground_state": ["The learned potential PET-OMat, first guess at the structure, which DFT may not use (24 atoms): 13 s on 4 vCPUs (AMD EPYC).", "Our DFT code, r²SCAN single point (24 atoms, 36 k-points, spin-polarised): 60 s on 4 vCPUs (Intel Xeon).", "Our DFT code, r²SCAN single point (24 atoms, 112 k-points): 23 s on 16 vCPUs (Intel Xeon).", "Our DFT code, r²SCAN relaxation (24 atoms, 36 k-points, 6 steps): 30 s on 16 vCPUs (Intel Xeon).", "Our DFT code, r²SCAN single point with band energies, 2 runs (24 atoms, 36 k-points): 15 s (bands at 18 k-points) and 21 s (bands at 36 k-points) on 16 vCPUs (Intel Xeon).", "Together these used 29 vCPU-minutes."]}}